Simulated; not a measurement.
{"formula": "HfCuAu", "space_group": "I4mm", "property": "Mössbauer parameters", "of": {"nucleus": "197Au"}, "method": {"name": "r²SCAN", "program": "dft", "known_error": "Those of linear gold(I) were 11 to 38% too small, and those of square-planar gold(III) up to 1.9 mm/s off, most of all where the measured one is near zero. These runs use the DFT code's usual PAW data, as the ground state did."}, "notes": ["The hyperfine field rests on the calculated magnetic order, leaves out its orbital and dipolar parts, which can be as large, and isn't given as a value. It has hardly been tested at this nucleus, and may be several times off.", "Spin–orbit coupling is left out, which can move the gradients at and beside Hf and Au. In our tests it moved some heavy elements' by next to nothing, and Bi's in Bi₂Se₃ by over half.", "The gradients are those of the magnetic state, whose order, uneven filling of the orbitals or slight distortion can give a site a gradient or an asymmetry that the structure's symmetry forbids.", "The line was fitted to shifts from −1.47 to +2.45 mm/s, so one outside that range may be further off."], "caution": "The crystal's structure or ground state is in some doubt; see the notes after the results.", "structure": {"cell": {"a": 3.411, "c": 8.601}, "sites": [["Hf", "2a", 0, 0, 0], ["Cu", "2a", 0, 0, 0.3333], ["Au", "2a", 0, 0, 0.6774]], "relaxed_in": "r²SCAN", "starting_structure": "a calculated one, made by putting other elements into a structure from the Materials Project or the Crystallography Open Database and relaxing it with the learned potential PET-OMat"}, "values": {"sites": {"Au": {"isomer_shift_mm_per_s": null, "quadrupole_splitting_mm_per_s": -0.53, "Vzz_1e21_V_per_m2": -4.95, "asymmetry": 0, "Vzz_axis": "along c (along its bonds to Cu and Hf)", "contact_hyperfine_field_T": null}}}, "ground_state": {"method": "r²SCAN", "program": "dft", "energy_above_hull_meV_per_atom": 64, "magnetic_order": "ferromagnetic", "kind_of_order_is_decided_in_this_method": false}, "notes_on_the_results": {"notes": ["The parameters are for atoms at rest. Velocities are for the γ ray of 77.3 keV. The splitting has the sign of eQVzz, for the ground level's tabulated quadrupole moment Q of +547 mb (Stone, IAEA, INDC(NDS)-0833, 2021).", "At Au the isomer shift comes out as +5.01 mm/s.", "At Au the calculation gives a contact hyperfine field of −11.6 T, counted as positive along the crystal's net spin moment.", "By Löwdin's projections in the DFT code, Au's d orbitals hold 9.52 electrons, and dxy + dx²−y² − (dxz + dyz)/2 − dz² is +0.08, with z along the axis of Vzz. These counts move charge from anions to cations, so they compare only between sites with like neighbours, and to about 0.03 electron. A positive imbalance makes Vzz more positive, but uneven p orbitals, which aren't counted, often outweigh it.", "The isomer shift is against a source in Pt, from the density at the nucleus by a straight line that is fitted to the measured shifts of 12 sites. It misses those by nearly a fifth of their range, so the shift isn't given as a value.", "The remaining notes are on the crystal's structure and ground state.", "The magnetic order is undecided, since a rougher run with opposed spins, which are slight within the atomic spheres, ended near or below parallel spins and wasn't followed up. DFT often gives a metal weak moments that the real one lacks, so this one's may not be real."]}, "run_times": {"this_property": ["r²SCAN single point with electric field gradients (3 atoms, 21,952 k-points, spin-polarised): 71 s on 16 vCPUs (Intel Xeon).", "r²SCAN single point with electric field gradients on a coarser k-mesh as a check (3 atoms, 7,776 k-points, spin-polarised): 5.7 min on 4 vCPUs (Intel Xeon).", "r²SCAN single point (3 atoms, 4,608 k-points, spin-polarised): 2.7 min on 4 vCPUs (AMD EPYC).", "Together these used 52 vCPU-minutes."]}}